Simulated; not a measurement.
{"formula": "EuCuSn2", "space_group": "Cmcm", "property": "Bader charges", "method": {"name": "r²SCAN, with Bader's analysis of the density", "program": "our DFT code", "known_error": "In our tests on over 100 crystals, our DFT code's and VASP's mean charges of an element differed by 0.01 e in the median, and by about 0.3 e at most, in perchlorates, where our DFT code's match a calculation with all the electrons."}, "notes": ["Sites are numbered by element in the order of the structure's list, and are given only where an element's atoms differ by 0.05 e or more.", "A Bader charge is not an oxidation state: in a salt it's usually smaller, and in an alloy it also counts how the atoms share the space.", "Our own script averages the atoms' charges, and gives any maximum of the density on a bond between two like atoms of a non-metal or metalloid to those atoms.", "Electrons between the atoms, as in an electride, count as an atom's unless the density has a maximum there.", "The values leave out spin–orbit coupling.", "The remaining notes are on the crystal's structure and ground state.", "r²SCAN puts Eu's filled 4f levels too high, which narrows the gap of a compound of divalent Eu or closes it, and its volume can be 5% too small.", "r²SCAN can choose the wrong magnetic order in a metal."], "caution": "The crystal's structure or ground state is in some doubt; see the notes after the results.", "values": {"mean_charges_e": {"Eu": 1.33, "Cu": -0.43, "Sn": -0.45}, "charges_of_unlike_sites_e": {"Sn1": -0.69, "Sn2": -0.21}, "mean_basin_volumes_Å3": {"Eu": 21.8, "Cu": 17.6, "Sn": 29.1}}, "structure": {"cell": {"a": 4.503, "b": 19.188, "c": 4.522}, "sites": [["Eu", "4c", 0, 0.108, 0.25], ["Cu", "4c", 0, 0.3249, 0.25], ["Sn", "4c", 0, 0.4567, 0.25], ["Sn", "4c", 0, 0.7491, 0.25]], "relaxed_in": "r²SCAN", "starting_structure": "a calculated one from the Materials Project"}, "ground_state": {"method": "r²SCAN", "program": "our DFT code", "energy_above_hull_meV_per_atom": 0, "magnetic_order": "antiferromagnetic"}, "notes_on_the_results": {"notes": ["The remaining notes are on the crystal's structure and ground state.", "Spin–orbit coupling takes the ground state's density of states at the Fermi level from 0.46 to 0.66 per eV per atom. So large a change may come from a sharp peak, and is then unreliable."]}, "run_times": {"this_property": ["Our DFT code, r²SCAN single point with Bader charges (16 atoms, 288 k-points, spin-polarised): 2.4 min on 16 vCPUs (AMD EPYC)."]}}